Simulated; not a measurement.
{"material": "amorphous Ag₁₃P₉Te₇₃Se₅", "family": "selector and phase-change alloys", "design": {"base": "Te", "second": "Ag", "second_percent": 13, "third": "P", "third_percent": 9, "fourth": "Se", "fourth_percent": 5}, "nominal_atomic_percent": {"Ag": 13.0, "P": 9.0, "Se": 5.0, "Te": 73.0}, "method": "One cell of this glass, which learned potentials quenched from the melt and DFT then relaxed. One cell's values scatter about the glass's. The melts were cooled under a load, which was chosen to bring six trial glasses near their measured densities. So fast a quench leaves more disorder than a real glass has, and the composition may really crystallise or unmix. VASP then calculated the cells in r²SCAN+rVV10 at one k-point, without spin. A cell counts as relaxed if no force is over 0.15 eV/Å. A learned potential proposes how the ions follow a strain or a field, and directions in which it slides are pinned. That can leave one cell's modulus a fifth too high. The moduli are Voigt's averages, an upper bound. Neighbours are counted within 0.4 Å of the sum of their covalent radii but not across four-membered rings, and their means are over the atoms. The mean bond length averages each kind of bond's median. The formation energy is from the elements' crystals and molecules, whose runs had their own cutoff and k-meshes, with no correction. The electrons' responses are plain r²SCAN's. The spectrum is of independent electrons on a finer mesh, with the empty bands raised by HSE06's shift. Tauc's line is fitted where α is 100,000 to 400,000 per cm. The index is at 1550 nm, from that spectrum alone. The index leaves out the defects' absorption, below the Tauc gap or under 0.25 eV in r²SCAN. A nearly gapless cell's index can be a fifth from the others'.", "check_against_measurements": {"summary": "Against measurements on chalcogenide films and glasses, this method's mean error, and its root-mean-square error in a change, were: density 3% low and 4% (32 cases, and 1 with no value); Young's modulus 14% low and 20% (32 cases); index 7% high and 11% (18 cases); dielectric constant κ 4% high and 24% (8 cases, and 2 with no value); Tauc gap 22% low and 29% (27 cases). Over amorphous materials of all sorts, they were 1% high and 2% for 50 bond lengths, and 1% high and 13% for 53 coordination numbers. Between like materials the Tauc gap did no better than predicting no change. There were too few cases to judge dielectric constant κ. No formation energy or thermal conductivity was compared.", "properties": {"density": {"bar": "met", "least_change_taken_as_resolved": "10%"}, "Young's modulus": {"bar": "missed, with an error in a change of 20%, against a bar of 13% and 44% for predicting no change", "least_change_taken_as_resolved": "22%"}, "refractive index": {"bar": "missed, with an error in a change of 11%, against a bar of 3.5% and 22% for predicting no change", "least_change_taken_as_resolved": "13%"}, "mean bond length": {"bar": "missed, with an error in a change of 2.7% among films, against a bar of 2% and 22% for predicting no change", "least_change_taken_as_resolved": "4%"}, "mean coordination number": {"bar": "missed, with an error in a change of 13% (15% among films), against a bar of 10% and 69% for predicting no change", "least_change_taken_as_resolved": "17%"}}, "failed": {"Tauc gap, between like materials": "an error in a change of 29%, against a bar of 9% and 24% for predicting no change"}}, "atoms_in_the_cell": {"Ag": 13, "P": 9, "Se": 5, "Te": 73}, "density_g_per_cm3": 5.956, "youngs_modulus_gpa": 22.411, "mean_coordination": 3.02, "mean_bond_length_angstrom": 2.778, "formation_energy_ev_per_atom": 0.103, "refractive_index": 4.999, "bulk_modulus_gpa": 21.779, "shear_modulus_gpa": 8.435, "hse06_gap_between_levels_at_gamma_ev": 0.308, "failures": ["It gave no response to a field. Its gap in r²SCAN is under 0.25 eV, which is too narrow for a finite field."], "structure_from_the_learned_potential": {"cubic_cell_side_angstrom": 14.473, "positions_angstrom": {"Ag": [[10.306, 13.349, 5.853], [3.815, 10.26, 0.751], [1.247, 1.18, 12.975], [4.936, 8.361, 8.696], [3.388, 3.756, 4.422], [7.202, 8.267, 10.461], [9.955, 4.69, 4.448], [6.13, 8.895, 3.818], [6.31, 11.88, 8.34], [2.179, 7.544, 9.471], [4.215, 8.039, 5.788], [9.377, 0.028, 3.152], [13.078, 7.709, 13.284]], "P": [[13.502, 0.748, 11.624], [9.238, 8.231, 13.434], [14.313, 2.038, 0.528], [13.429, 0.03, 9.495], [4.16, 0.097, 3.635], [11.984, 13.855, 12.476], [8.981, 3.159, 0.864], [13.23, 1.743, 5.128], [8.778, 11.496, 9.266]], "Se": [[7.26, 2.783, 9.829], [4.307, 12.627, 13.682], [12.947, 0.467, 1.517], [8.466, 5.377, 1.205], [0.144, 12.585, 9.818]], "Te": [[10.759, 12.837, 8.511], [13.673, 5.358, 2.549], [5.364, 1.778, 7.934], [8.384, 5.765, 8.269], [13.833, 8.122, 8.142], [2.421, 5.05, 8.198], [14.115, 8.905, 4.563], [7.799, 8.862, 1.022], [11.698, 6.305, 8.126], [12.772, 3.927, 14.379], [12.779, 11.231, 11.36], [4.616, 4.208, 14.089], [7.143, 1.299, 4.419], [3.311, 1.894, 0.453], [1.931, 10.557, 4.552], [8.413, 7.112, 4.149], [9.323, 4.575, 11.649], [0.422, 7.821, 1.014], [10.609, 2.633, 2.683], [7.954, 3.682, 6.073], [9.683, 9.206, 9.672], [12.608, 12.632, 4.313], [10.772, 1.581, 5.857], [3.22, 1.299, 5.622], [14.288, 14.111, 6.012], [5.05, 10.499, 10.524], [7.064, 6.116, 12.199], [10.274, 0.996, 13.402], [2.561, 9.573, 7.505], [14.319, 8.923, 10.828], [10.58, 6.538, 0.321], [3.378, 12.243, 8.199], [4.964, 5.302, 2.552], [8.85, 12.234, 11.69], [2.948, 7.167, 12.127], [5.349, 5.662, 8.534], [6.536, 9.577, 6.574], [0.762, 5.587, 13.289], [3.67, 0.178, 10.111], [5.44, 8.078, 14.176], [6.562, 1.579, 12.365], [11.231, 9.809, 13.758], [7.087, 14.273, 7.054], [6.754, 2.57, 1.907], [0.874, 1.403, 8.566], [8.979, 8.176, 6.848], [5.607, 5.303, 5.625], [4.003, 4.22, 11.314], [12.755, 10.589, 6.29], [4.664, 12.321, 4.666], [1.275, 3.555, 11.302], [1.521, 11.54, 1.94], [1.25, 3.36, 2.284], [8.617, 11.927, 4.277], [2.266, 13.174, 12.201], [12.478, 3.03, 11.4], [13.997, 3.383, 6.889], [6.92, 10.243, 12.631], [5.709, 0.092, 0.353], [2.224, 6.055, 5.6], [10.33, 10.736, 2.412], [11.184, 2.52, 8.53], [1.745, 9.46, 13.467], [9.147, 0.908, 9.507], [1.83, 14.207, 2.556], [13.357, 12.952, 14.405], [11.378, 6.381, 11.292], [10.93, 8.246, 3.589], [12.413, 5.557, 5.362], [9.052, 13.576, 0.49], [3.669, 7.747, 2.971], [5.867, 11.288, 2.362], [6.283, 13.706, 10.929]]}}, "structure_relaxed_by_dft": {"cubic_cell_side_angstrom": 14.699, "positions_angstrom": {"Ag": [[10.353, 13.649, 5.98], [3.845, 10.476, 0.716], [1.358, 1.297, 13.31], [5.057, 8.521, 8.723], [3.612, 3.683, 4.72], [7.222, 8.875, 10.588], [10.118, 4.815, 4.396], [5.994, 8.901, 4.025], [6.632, 12.035, 8.56], [2.41, 7.611, 9.635], [4.256, 7.824, 6.025], [9.528, 0.14, 3.304], [13.243, 8.329, 13.094]], "P": [[13.728, 0.825, 12.004], [9.07, 8.899, 13.564], [14.634, 1.995, 0.698], [13.591, 0.183, 9.861], [4.324, 14.657, 3.686], [12.314, 13.995, 12.768], [9.338, 3.034, 0.843], [13.308, 1.647, 5.316], [9.008, 11.797, 9.469]], "Se": [[7.291, 2.766, 10.154], [4.312, 12.876, 13.985], [13.303, 0.363, 1.597], [8.97, 5.29, 0.811], [0.152, 12.977, 10.115]], "Te": [[10.948, 13.156, 8.693], [14.091, 5.46, 2.741], [5.27, 1.485, 7.694], [8.828, 6.098, 8.504], [13.634, 8.12, 8.197], [2.15, 5.128, 8.47], [14.151, 9.016, 4.602], [7.912, 8.922, 1.145], [11.977, 5.929, 8.579], [13.141, 4.034, 0.086], [13.107, 11.444, 11.45], [4.893, 4.143, 14.009], [7.277, 1.587, 4.384], [3.538, 1.992, 0.511], [1.813, 10.519, 4.547], [8.491, 7.188, 4.123], [8.953, 4.763, 11.417], [0.451, 8.963, 0.467], [10.832, 2.588, 2.793], [8.229, 3.682, 6.135], [9.734, 9.437, 9.581], [12.711, 12.803, 4.533], [10.861, 1.688, 6.142], [3.238, 1.119, 5.687], [14.288, 14.284, 6.315], [4.829, 10.72, 10.456], [6.9, 6.528, 12.085], [10.538, 0.849, 13.674], [2.451, 9.41, 7.442], [14.569, 9.104, 10.668], [11.049, 6.674, 0.105], [3.379, 11.982, 8.369], [5.045, 5.223, 2.798], [9.147, 12.504, 11.896], [3.144, 7.14, 12.246], [5.896, 5.924, 8.841], [6.626, 9.79, 6.634], [0.824, 5.839, 13.604], [3.812, 14.684, 10.138], [5.511, 8.354, 14.609], [6.725, 1.546, 12.511], [11.204, 10.177, 13.96], [7.067, 14.224, 6.839], [7.006, 2.755, 1.796], [0.822, 1.497, 8.882], [9.096, 8.502, 6.687], [5.858, 5.365, 5.953], [3.898, 4.047, 11.358], [12.799, 10.63, 6.402], [4.59, 12.335, 4.636], [1.131, 3.733, 11.682], [1.423, 11.562, 1.874], [1.024, 3.168, 2.67], [8.706, 12.286, 4.251], [2.358, 13.515, 12.451], [12.579, 3.094, 11.964], [14.255, 3.351, 6.917], [7.285, 10.673, 12.888], [5.693, 0.135, 0.38], [2.188, 5.885, 5.798], [10.417, 10.982, 2.377], [11.337, 2.566, 8.816], [2.237, 9.722, 13.157], [9.251, 0.905, 9.649], [2.071, 14.45, 2.571], [13.706, 13.087, 14.685], [11.36, 6.38, 11.963], [10.959, 8.358, 3.389], [12.695, 5.46, 5.258], [9.263, 13.798, 0.681], [3.697, 7.581, 3.15], [5.909, 11.246, 2.454], [6.34, 13.886, 11.086]]}}, "run_times": ["melt and quench on the learned potential PET-MAD-S 1.6 (with VASP's single points, to correct its pressure), 6 runs (100 atoms): 3,530 to 5,044 s each on 4 vCPUs (AMD EPYC, Intel Xeon).", "r²SCAN+rVV10 relaxation in VASP, 6 runs (100 atoms): 1,788 to 3,728 s each on 16 vCPUs (AMD EPYC).", "a step, with no result, 4 runs: 69 to 195 s each on 16 vCPUs (AMD EPYC, Intel Xeon).", "r²SCAN+rVV10 elastic constants in VASP, 5 runs (100 atoms): 1,131 to 2,016 s each on 16 vCPUs (AMD EPYC, Intel Xeon).", "HSE06 levels in VASP, 4 runs (100 atoms): 288 to 446 s each on 16 vCPUs (AMD EPYC, Intel Xeon).", "r²SCAN optical spectrum in VASP, 4 runs (100 atoms): 709 to 988 s each on 16 vCPUs (AMD EPYC, Intel Xeon).", "r²SCAN+rVV10 elastic constants in VASP, with no result: 276 s on 16 vCPUs (Intel Xeon)."]}